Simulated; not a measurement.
{"formula": "CsVOCl4", "space_group": "C2", "property": "Bader charges", "method": {"name": "r²SCAN+rVV10, with Bader's analysis of the density", "program": "our DFT code", "known_error": "In our tests on over 100 crystals, our DFT code's and VASP's mean charges of an element differed by 0.01 e in the median, and by about 0.3 e at most, in perchlorates, where our DFT code's match a calculation with all the electrons."}, "notes": ["A Bader charge is not an oxidation state: in a salt it's usually smaller, and in an alloy it also counts how the atoms share the space.", "Our own script averages the atoms' charges, and gives any maximum of the density on a bond between two like atoms of a non-metal or metalloid to those atoms.", "The remaining notes are on the crystal's structure and ground state.", "The gap of a halide in r²SCAN+rVV10 is typically 25 to 35% too narrow, by our tests."], "values": {"mean_charges_e": {"Cs": 0.89, "V": 2.06, "O": -0.71, "Cl": -0.56}, "mean_basin_volumes_Å3": {"Cs": 35.1, "V": 8.2, "O": 18.4, "Cl": 30.2}}, "structure": {"cell": {"a": 10.985, "b": 5.092, "c": 6.947, "beta": 109.75}, "sites": [["Cs", "2a", 0, 0, 0], ["V", "2b", 0, 0.406, 0.5], ["O", "2b", 0, 0.0984, 0.5], ["Cl", "4c", 0.1478, 0.5106, 0.3545], ["Cl", "4c", 0.154, 0.5054, 0.8073]], "relaxed_in": "r²SCAN+rVV10", "starting_structure": "a calculated one from the Alexandria database"}, "ground_state": {"method": "r²SCAN+rVV10", "program": "our DFT code", "energy_above_hull_meV_per_atom": 0, "magnetic_order": "none"}, "run_times": {"this_property": ["Our DFT code, r²SCAN+rVV10 single point with Bader charges (7 atoms, 240 k-points): 54 s on 4 vCPUs (Intel Xeon)."]}}